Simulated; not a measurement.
{"formula": "Ag2WO4", "space_group": "Pnnm", "property": "relaxed structure and ground state", "method": {"name": "optB86b-vdW", "program": "VASP 6.6.1", "in_general": "The crystal is relaxed with density functional theory in VASP, a plane-wave PAW code, using optB86b-vdW, a nonlocal van der Waals functional, with spin. DFT starts from a learned potential's guess (PET-MAD or PET-OMat) where that lies near the starting structure, and from the starting structure too where the guess goes far. A few collinear magnetic orders are tried wherever a moment survives, and the relaxation keeps the starting symmetry unless such an order lowers it. All this is at 0 K, for perfectly ordered crystals, without zero-point energy, spin–orbit coupling or a Hubbard U. VASP gives the energies, forces and stresses, and our own optimiser moves the atoms and the cell, with the stress corrected for the finite cutoff."}, "structure": {"cell": {"a": 5.784, "b": 11.111, "c": 11.825}, "sites": [["Ag", "2a", 0, 0, 0], ["Ag", "2c", 0, 0.5, 0], ["Ag", "4e", 0, 0, 0.37], ["Ag", "8h", 0.0374, 0.2361, 0.1797], ["W", "4f", 0, 0.5, 0.3487], ["W", "4g", 0.4396, 0.7542, 0], ["O", "4g", 0.1626, 0.6727, 0], ["O", "4g", 0.3591, 0.0925, 0], ["O", "8h", 0.1021, 0.8098, 0.3816], ["O", "8h", 0.1888, 0.58, 0.255], ["O", "8h", 0.2146, 0.3744, 0.3856]], "relaxed_in": "optB86b-vdW", "starting_structure": "a calculated one from the Materials Project", "before_relaxation": {"space_group": "Pnn2", "cell": {"a": 5.95, "b": 11.164, "c": 12.305}, "sites": [["Ag", "2a", 0, 0, 0], ["Ag", "2a", 0, 0, 0.3267], ["Ag", "2a", 0, 0, 0.6621], ["Ag", "2b", 0, 0.5, 0.3111], ["Ag", "4c", 0.0132, 0.2458, 0.1433], ["Ag", "4c", 0.0204, 0.2378, 0.4981], ["W", "2b", 0, 0.5, 0.6748], ["W", "2b", 0, 0.5, 0.964], ["W", "4c", 0.0359, 0.2494, 0.8216], ["O", "4c", 0.1276, 0.8109, 0.9366], ["O", "4c", 0.1354, 0.8114, 0.7086], ["O", "4c", 0.1497, 0.5872, 0.8205], ["O", "4c", 0.1858, 0.5795, 0.5821], ["O", "4c", 0.1921, 0.5751, 0.0567], ["O", "4c", 0.1985, 0.3666, 0.709], ["O", "4c", 0.2005, 0.3657, 0.9319], ["O", "4c", 0.2111, 0.6539, 0.3179]]}}, "values": {"volume_Å3_per_atom": 13.57, "density_g_per_cm3": 8.1, "formation_energy_eV_per_atom": -1.346, "band_gap_eV": 1.66, "least_direct_gap_eV": 1.71, "magnetic_order": "none"}, "notes_on_the_results": {"notes": ["Relaxed Ag₂WO₄: space group Pnnm, 56 atoms in the primitive cell, 13.57 Å³ per atom, 8.10 g/cm³", "The crystal began in space group Pnn2 with 56 atoms in the primitive cell, and ended within 0.03 Å of this higher symmetry.", "Neighbours: Ag1 and Ag4 have 6 O at 2.32 to 2.62 Å [more O from 3.06 Å]. Ag2 has 2 O at 2.14 Å (180° apart). Ag3 has 4 O (2 at 2.20 and 2 at 2.49 Å, the nearest two 173° apart) and 1 Ag at 3.07 Å [AgO₄, with angles of 84, 101, 107 and 173°]. W1 has 6 O (2 at 1.79, 2 at 1.92 and 2 at 2.22 Å) [WO₆ octahedron, uneven bonds, angles 73 to 104°]. W2 has 6 O (3 at 1.83 to 1.84 and 3 at 2.06 to 2.10 Å) [WO₆ octahedron, uneven bonds, angles 73 to 105°]. O1 has 1 W at 1.84 Å and 3 Ag (1 at 2.14 and 2 at 2.62 Å). O2 has 3 W (1 at 2.06 and 2 at 2.22 Å) and 1 Ag at 2.32 Å. O3 has 1 W at 1.83 Å and 3 Ag (1 at 2.20, 1 at 2.35 and 1 at 2.57 Å). O4 has 1 W at 1.79 Å and 3 Ag (1 at 2.47, 1 at 2.49 and 1 at 2.58 Å). O5 has 2 W at 1.92 and 2.10 Å (110° apart) and 2 Ag at 2.36 and 2.55 Å. The shortest Ag–W distance is 3.23 Å and W–W 3.28 Å.", "DFT ends in this structure from the starting structure. From a learned potential's guess it ends instead in another form, with space group Pnnm and 13.40 Å³ per atom, which is 14 meV per atom lower.", "Written out, that form is {\"group\": \"Pnnm\", \"cell\": {\"a\": 6.243, \"b\": 10.093, \"c\": 11.913}, \"sites\": [[\"Ag\", \"2a\", 0, 0, 0], [\"Ag\", \"2c\", 0, 0.5, 0], [\"Ag\", \"4e\", 0, 0, 0.2709], [\"Ag\", \"8h\", -0.0166, 0.246, 0.1402], [\"W\", \"4f\", 0, 0.5, 0.3544], [\"W\", \"4g\", 0.5189, 0.7226, 0], [\"O\", \"4g\", 0.3067, 0.6022, 0], [\"O\", \"4g\", 0.3388, 0.0824, 0], [\"O\", \"8h\", 0.1907, 0.8249, 0.384], [\"O\", \"8h\", 0.1871, 0.5749, 0.2591], [\"O\", \"8h\", 0.1593, 0.3419, 0.3874]]}", "Neighbours in that form: Ag1 has 6 O (2 at 2.27 and 4 at 2.98 Å, the nearest two 180° apart) and 4 Ag at 2.99 Å [4 more O at 3.55 Å]. Ag2 has 6 O (2 at 2.17 and 4 at 2.96 Å, the nearest two 180° apart) and 4 Ag at 3.06 Å [4 more O at 3.39 Å]. Ag3 has 4 O (2 at 2.12 and 2 at 2.52 Å, the nearest two 161° apart) and 2 Ag at 2.93 Å [AgO₄, with angles of 85, 106, 115 and 161°]. Ag4 has 5 O (2 at 2.20 to 2.23, 1 at 2.53 and 2 at 2.90 to 2.94 Å, the nearest two 164° apart) and 3 Ag (1 at 2.93, 1 at 2.99 and 1 at 3.06 Å) [2 more O at 3.18 to 3.23 Å]. W1 has 6 O (2 at 1.80, 2 at 1.92 and 2 at 2.17 Å) [WO₆ octahedron, uneven bonds, angles 74 to 102°]. W2 has 6 O (3 at 1.80 to 1.81 and 3 at 2.12 to 2.16 Å) [WO₆ octahedron, uneven bonds, angles 72 to 105°]. O1 has 1 W at 1.80 Å and 3 Ag (1 at 2.17 and 2 at 2.90 Å). O2 has 3 W (1 at 2.16 and 2 at 2.17 Å) and 1 Ag at 2.27 Å. O3 and O4 have 1 W at 1.80 to 1.81 Å and 3 Ag (1 at 2.12 to 2.20, 1 at 2.52 to 2.53 and 1 at 2.94 to 2.96 Å). O5 has 2 W at 1.92 and 2.12 Å and 2 Ag at 2.23 and 2.98 Å. The shortest W–W distance is 3.30 Å and Ag–W 3.46 Å.", "What follows is of the first structure, and not of that form.", "Formation energy: −1.346 eV per atom, from fcc Ag (space group Fm-3m), bcc W (space group Im-3m) and O₂ molecules.", "Magnetism: no moments survive from a start with parallel spins.", "Band gap (optB86b-vdW): 1.66 eV, indirect, from a point near k = (0.2, 0, 0.33) to a point near k = (0, 0.44, 0). The least direct gap is 1.71 eV, at a point near k = (0, 0.33, 0). Here k is in the reciprocal axes of the conventional cell."]}, "run_times": {"this_calculation": ["The learned potential PET-MAD, first guess at the structure, which DFT may not use (56 atoms): 23 s on 4 vCPUs (Intel Xeon).", "VASP, optB86b-vdW single point, 5 runs (56 atoms, light settings): from 5.8 min (8 k-points) to 24 min (12 k-points, spin-polarised) on 32 vCPUs, summing to 72 min.", "The learned potential PET-OMat, finite-difference Hessian to precondition DFT's relaxation, 5 runs (56 atoms): 17 to 26 s each on 4 vCPUs, summing to 1.8 min.", "VASP, optB86b-vdW relaxation, 5 runs (56 atoms): from 29 min (8 k-points, 4 steps) to 71 min (12 k-points, 8 steps) on 32 vCPUs, summing to 4.1 h.", "VASP, optB86b-vdW single point with band energies (56 atoms, 12 k-points, bands at 85 k-points): 67 min on 32 vCPUs (AMD EPYC).", "Together these used 205 vCPU-hours."]}}